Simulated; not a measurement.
{"formula": "Y4MnGe8", "space_group": "Pmm2", "property": "relaxed structure and formation energy", "method": {"name": "r²SCAN", "program": "dft", "known_error": "On magnetic metals in our tests, it missed measured formation enthalpies by 0.08 eV per atom and volumes by 2% on average. Its competing phases and elements may have used any of our builds. Put on one zero, their energies agreed within 0.13 meV per atom in nine of ten, but about one magnetic run in fifty ended in another state."}, "notes": ["A learned potential took the relaxation's first steps, and DFT finished it. No distortion of lower symmetry was looked for, except any that an order of spins or orbitals brings, so the crystal may be unstable against one.", "The hull is built from a list of measured and predicted phases of these elements, in the same method. Most of those were relaxed by a learned potential and then loosely by DFT, which in a few left the potential's cell as it was.", "In our tests the cohesive energies of 22 transition metals missed by 0.4 eV per atom on average, and a compound carries its elements' errors in proportion.", "The states at the Fermi level are averaged over about 0.1 eV.", "A label such as Y1 counts that element's sites, in the structure's order.", "The formation energy is relative to hcp Y (ferromagnetic in r²SCAN, unlike the real metal; the moments lower that metal by about 40 meV per Y atom), antiferromagnetic δ-Mn (lower in r²SCAN than its usual form) and diamond Ge.", "Our list of phases has no other structure of this formula, so none was compared.", "r²SCAN can give a metal moments that are too large, or that the real one lacks, and can choose the wrong order."], "structure": {"cell": {"a": 3.961, "b": 4.12, "c": 16.55}, "sites": [["Y", "1a", 0, 0, 0], ["Y", "1b", 0, 0.5, 0.4901], ["Y", "1c", 0.5, 0, 0.2082], ["Y", "1d", 0.5, 0.5, 0.7027], ["Mn", "1a", 0, 0, 0.7828], ["Ge", "1a", 0, 0, 0.354], ["Ge", "1a", 0, 0, 0.6365], ["Ge", "1b", 0, 0.5, 0.1551], ["Ge", "1b", 0, 0.5, 0.8635], ["Ge", "1c", 0.5, 0, 0.5405], ["Ge", "1c", 0.5, 0, 0.8673], ["Ge", "1d", 0.5, 0.5, 0.0583], ["Ge", "1d", 0.5, 0.5, 0.3446]], "relaxed_in": "r²SCAN", "before_relaxation": {"source": "a calculated one from the Alexandria database", "space_group": "Pmm2", "cell": {"a": 4.016, "b": 4.182, "c": 16.067}, "sites": [["Y", "1a", 0, 0, 0], ["Y", "1b", 0, 0.5, 0.4916], ["Y", "1c", 0.5, 0, 0.2036], ["Y", "1d", 0.5, 0.5, 0.7024], ["Mn", "1a", 0, 0, 0.7882], ["Ge", "1a", 0, 0, 0.3503], ["Ge", "1a", 0, 0, 0.6388], ["Ge", "1b", 0, 0.5, 0.1564], ["Ge", "1b", 0, 0.5, 0.8597], ["Ge", "1c", 0.5, 0, 0.5348], ["Ge", "1c", 0.5, 0, 0.8658], ["Ge", "1d", 0.5, 0.5, 0.0503], ["Ge", "1d", 0.5, 0.5, 0.3449]]}}, "values": {"formation_energy_eV_per_atom": -0.619, "energy_above_hull_meV_per_atom": 55, "cohesive_energy_eV_per_atom": 4.52, "band_gap_eV": 0.0, "states_at_fermi_level_per_eV_per_atom": 0.32, "unenhanced_sommerfeld_coefficient_mJ_per_K2_per_mol_of_atoms": 0.76, "density_g_per_cm3": 6.1, "volume_Å3_per_atom": 20.77, "magnetic_order": "antiferromagnetic", "kind_of_order_is_decided_in_this_method": true, "net_moment_μB_per_formula_unit": 0.0, "dimensions_of_bonding": 3, "is_polar": true, "nearest_neighbours_Å": {"Mn–Ge": 2.42, "Ge–Ge": 2.54, "Y–Ge": 2.96}, "neighbours": {"Y1, Y2 and Y3": "10 Ge at 2.96 to 3.29 Å", "Y4": "10 Ge at 3.06 to 3.42 Å and 4 Mn at 3.15 Å", "Mn": "5 Ge (3 at 2.42 and 2 at 2.45 Å) and 4 Y at 3.15 Å", "Ge1 and Ge8": "4 Ge at 2.86 Å and 4 Y at 3.05 to 3.12 Å", "Ge2": "1 Mn at 2.42 Å, 2 Ge at 2.54 Å and 6 Y (4 at 3.06 and 2 at 3.18 Å)", "Ge3 and Ge7": "2 Ge at 2.55 Å (102° apart) and 6 Y at 2.99 to 3.29 Å", "Ge4": "2 Mn at 2.45 Å (114° apart), 4 Ge at 2.86 Å and 4 Y (2 at 3.06 and 2 at 3.32 Å)", "Ge5": "2 Ge at 2.54 Å (103° apart) and 6 Y (4 at 2.98 and 2 at 3.38 Å)", "Ge6": "2 Mn at 2.42 Å (110° apart), 4 Ge at 2.86 Å and 4 Y (2 at 2.96 and 2 at 3.42 Å)"}, "shortest_distances_of_other_pairs_Å": {"Y–Y": 3.96, "Mn–Mn": 3.96}, "lowest_mixture_of_other_formulas": [{"formula": "Y3MnGe6", "space_group": "Cmcm", "share_of_atoms": 0.769, "formation_energy_eV_per_atom": -0.669, "structure_is_from": "our own calculations"}, {"formula": "Y3Ge5", "space_group": "Fdd2", "share_of_atoms": 0.205, "formation_energy_eV_per_atom": -0.774, "structure_is_from": "the Materials Project"}, {"formula": "Ge", "share_of_atoms": 0.026}], "energy_above_that_mixture_meV_per_atom": 55}, "run_times": {"relaxation_and_ground_state": ["The learned potential PET-OMat, first guess at the structure, which DFT may not use (13 atoms): 10 s on 4 vCPUs (AMD EPYC).", "r²SCAN single point (13 atoms, 32 k-points, spin-polarised): 37 s on 4 vCPUs (AMD EPYC).", "r²SCAN single point, 12 runs (spin-polarised): from 15 s (13 atoms, 160 k-points, light settings) to 76 s (26 atoms, 180 k-points) on 16 vCPUs (AMD EPYC), summing to 7.9 min.", "r²SCAN relaxation, 3 runs (spin-polarised): from 60 s (13 atoms, 324 k-points, 5 steps) to 1.9 min (26 atoms, 80 k-points, 6 steps) on 16 vCPUs (AMD EPYC), summing to 3.9 min.", "r²SCAN single point with band energies (26 atoms, 180 k-points, bands at 114 k-points, spin-polarised): 3.9 min on 16 vCPUs (AMD EPYC).", "Together these used 4.2 vCPU-hours."]}}